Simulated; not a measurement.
{"formula": "FePd4Pt3", "space_group": "Pmmn", "property": "orbital make-up of the electronic states", "method": {"name": "r²SCAN, with Löwdin's projections of the states", "program": "our DFT code", "known_error": "In our tests on 61 crystals, our DFT code and VASP agreed within 0.05 eV on a centre and 1 point on a share nine times in ten, but another choice of orbitals often changes a share by 10 to 60% of itself, and typically moves a centre by 0.1 eV, or by 0.3 for an early metal's d and 0.7 for a metal's p."}, "notes": ["Our DFT code projects the states on free atoms' orbitals, made orthogonal by Löwdin's method, and our own script averages over energy, so counts and shares are approximate.", "A shell's centre is the mean energy of the middle 80% of its filled states, over all its element's atoms, and its marks are the means around their 10% and 90% points. Its count includes its share of the bonds, so a formally empty shell has one too.", "Energies are from the Fermi level, and states are counted down to −12 eV. A shell may have gaps between its marks, so its centre is a mean and needn't be a level. Weight in a distant band can pull a mark far out, and the centre too.", "Densities of states are of both spins, and are converged to about 5%, except beside narrow peaks and in dips. Those at the Fermi level are averaged over about 0.1 eV, so beside a steep edge they take in its tail.", "The rest of the states lies in shells that aren't named, such as most elements' outer s, or in no orbital, as between the atoms. Most metals' empty p shells aren't projected on, so their neighbours' counts and shares take in part of that weight.", "These states are calculated without spin–orbit coupling, which would split Pt 5d.", "The remaining notes are on the crystal's structure and ground state.", "r²SCAN puts the magnetic metals Cr, Fe and Co too low in energy beside many of their compounds, so one that has been made can seem unstable, most of all where that element is among its competing phases.", "r²SCAN can give a metal moments that are too large, or that the real one lacks, and can choose the wrong order."], "structure": {"origin_choice": 2, "cell": {"a": 3.894, "b": 7.816, "c": 7.794}, "sites": [["Fe", "2a", 0.25, 0.25, 0.1213], ["Pd", "2a", 0.25, 0.25, 0.6261], ["Pd", "2b", 0.25, 0.75, 0.6286], ["Pd", "4e", 0.25, 0.0023, 0.37], ["Pt", "2b", 0.25, 0.75, 0.119], ["Pt", "4e", 0.25, 0.5036, 0.8781]], "relaxed_in": "r²SCAN", "starting_structure": "a calculated one from the Alexandria database"}, "values": {"filled_shells": {"Fe 3d": {"electrons_per_atom": 6.4, "centre_eV": -3.87, "lower_mark_eV": -5.8, "upper_mark_eV": -1.1}, "Pd 4d": {"electrons_per_atom": 9.3, "centre_eV": -2.67, "lower_mark_eV": -4.9, "upper_mark_eV": -0.6}, "Pt 5d": {"electrons_per_atom": 9.0, "centre_eV": -3.37, "lower_mark_eV": -5.9, "upper_mark_eV": -0.7}}, "states_at_the_fermi_level_per_eV_per_atom": 0.79, "mean_states_per_eV_per_atom_in_ranges_from_the_fermi_level": {"−1.5 to 0 eV": 1.41, "−0.3 to 0 eV": 1.25, "0 to 0.3 eV": 0.71, "0 to 1.5 eV": 0.68}, "shares_at_the_fermi_level_percent": {"Pd 4d": 42, "Pt 5d": 39, "Fe 3d": 8, "the rest": 11}, "states_at_the_fermi_level_per_eV_per_atom_of_its_element": {"Fe 3d": 0.51, "Pd 4d": 0.66, "Pt 5d": 0.82}}, "ground_state": {"method": "r²SCAN", "program": "our DFT code", "energy_above_hull_meV_per_atom": 24, "magnetic_order": "ferromagnetic"}, "notes_on_the_results": {"notes": ["Within 1.5 eV of the Fermi level the density of states, per eV and atom and averaged over about 0.1 eV, is highest (1.71) at the lower end of that range. Within 1.5 eV of the Fermi level it is lowest (0.37) at the upper end of that range."]}, "run_times": {"this_property": ["Our DFT code, r²SCAN single point with density of states (16 atoms, 225 k-points, 1,377-point k-mesh for the density of states, spin-polarised): 2.3 min on 16 vCPUs (Intel Xeon)."]}}